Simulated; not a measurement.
{"material": "amorphous Ge₃₈Ga₁₉Se₄₃", "nominal_atomic_percent": {"Ga": 19.0, "Ge": 38.0, "Se": 43.0}, "how_its_cells_were_made": "A learned potential (a NEP) cooled 6 melts of about 100 atoms (starting temperature 1200 K) at 0.7 K/ps, under 0.3 GPa, and another, PET-MAD, annealed them. VASP, in r²SCAN+rVV10 without spin, then relaxed each glass's atoms and volume at 0 K. The melts were cooled under a load, which was chosen to bring six trial glasses near their measured densities. So fast a quench leaves more disorder than a real glass has, and the composition may really crystallise or unmix.", "cells": 6, "density": {"method": "The volume that VASP's r²SCAN+rVV10 gave after the learned potential's quench.", "known_error": "It was about 4% under the measured density in 32 chalcogenide glasses and films.", "g_per_cm3": 4.91}, "thermal_conductivity": {"method": "Calculated by the harmonic theory of Allen and Feldman, in r²SCAN+rVV10 without spin, by our plane-wave PAW DFT code. That relaxed each cell's atoms again at its volume, to 0.003 eV/Å, and found its force constants by perturbation theory, at 420 eV and Γ. They were interpolated to 4×4×4 wavevectors, with the long-ranged forces of the Born charges. Those forces are left out in cells 1, 2, 4 and 5, where the filled and empty levels at that k-point, which may be a defect's, lie within 0.5 eV, and the levels there are smeared by 0.05 eV. A mode's diffusivity sums its couplings to the others by the heat flux, and we gave that sum's delta function a Gaussian's standard deviation of 0.46 to 0.5 meV, which is four spacings of the lower half of the modes. The modes have Bose–Einstein statistics, and the structure is frozen at every temperature. Anharmonicity, the long free paths of sound waves, any electrons' heat and a film's interfaces are left out.", "known_error": "It usually reads low, and it failed its check on changes. For about 35 chalcogenide glasses and films at room temperature, it gave a median of about 0.75 of the measured value, and 0.6 to 1.15 for eight in ten. Most bulk selenides read about 0.7, as did Ge₂Sb₂Te₅, the best-measured film, while one laboratory's films and two Te-rich glasses mostly read high. It followed the changes among bulk Ge–Ga–Se glasses, but among like tellurides it did worse than assuming none. Other temperatures are unchecked, and many such glasses soften or crystallise below 600 K.", "numerical_tests": "In tests on about ten chalcogenide cells, another k-point moved the value at 300 K by up to 4%, and the recommended 500 eV by about 1% at most. Leaving out the Born charges' forces lowered it by 2 to 6%. VASP's force constants, with our own sum, gave 7% more in one cell. Twice the atoms moved GeSe₂'s by −1 ± 3%.", "at_300_k_w_per_m_k": 0.239, "its_standard_error_over_the_cells": 0.003, "by_cell_at_300_k_w_per_m_k": {"1": 0.244, "2": 0.249, "3": 0.244, "4": 0.231, "5": 0.232, "6": 0.235}, "thermal_diffusivity_at_300_k_mm2_per_s": 0.154, "by_temperature_w_per_m_k": {"100 K": 0.206, "150 K": 0.225, "200 K": 0.233, "250 K": 0.237, "300 K": 0.239, "400 K": 0.242, "500 K": 0.243, "600 K": 0.243}}, "minimum_thermal_conductivity": {"method": "Cahill and Pohl's formula, for comparison, with the speeds of sound from Voigt's averages of VASP's r²SCAN+rVV10 elastic constants. For those a learned potential proposed how the ions follow a strain.", "known_error": "It reads high. For about 35 chalcogenides, the value at 300 K was a median 1.3 times the measured one, and 1.1 to 2.1 for eight in ten. Such cells' Young's moduli average about 14% under the measured ones, so the speeds are probably a little low.", "longitudinal_and_transverse_speeds_km_per_s": [3.29, 1.84], "at_300_k_w_per_m_k": 0.44, "at_high_temperature_w_per_m_k": 0.45}, "thermodynamics": {"method": "Our harmonic sums over the same r²SCAN+rVV10 modes of our DFT code, at constant volume.", "known_error": "They weren't checked against measurements. They leave out anharmonicity, expansion, the glass transition and the configurational entropy.", "heat_capacity_j_per_g_k": {"100 K": 0.225, "150 K": 0.273, "200 K": 0.297, "250 K": 0.309, "300 K": 0.316, "400 K": 0.323, "500 K": 0.327, "600 K": 0.329}, "vibrational_entropy_at_300_k_j_per_k_and_mole_of_atoms": 38.0, "zero_point_energy_mev_per_atom": 28.1}, "vibrations": {"method": "Our sums over the same harmonic r²SCAN+rVV10 modes and Allen–Feldman diffusivities of our DFT code, with the cells pooled. A participation ratio is 1 where all atoms share a mode's energy equally.", "known_error": "They weren't checked against measurements. In four cells of various glasses, VASP's wavenumbers agreed within about 5 cm⁻¹ (root mean square). So small a cell describes the lowest band poorly, and overstates a localised mode's participation ratio.", "columns": ["per cent of the modes", "their mean diffusivity in mm²/s", "per cent of the conductivity at 300 K", "their mean participation ratio at Γ", "per cent of the infrared intensity at Γ, by the Born charges of cells 3 and 6"], "by_wavenumber_per_cm": {"0 to 20": [0.5, 1.449, 5.1, 0.36, 0.0], "20 to 40": [4.3, 0.442, 13.1, 0.39, 1.5], "40 to 60": [8.6, 0.311, 18.2, 0.49, 2.4], "60 to 80": [11.6, 0.249, 19.5, 0.52, 3.2], "80 to 100": [11.2, 0.196, 14.8, 0.53, 3.7], "100 to 120": [7.8, 0.144, 7.5, 0.44, 4.5], "120 to 140": [4.3, 0.104, 2.9, 0.31, 3.3], "140 to 160": [5.1, 0.095, 3.2, 0.3, 7.3], "160 to 180": [6.2, 0.084, 3.3, 0.3, 8.1], "180 to 200": [7.4, 0.074, 3.5, 0.31, 10.4], "200 to 220": [7.7, 0.062, 3.0, 0.3, 18.6], "220 to 240": [7.6, 0.056, 2.6, 0.26, 15.4], "240 to 260": [7.3, 0.043, 1.9, 0.22, 11.5], "260 to 280": [6.4, 0.027, 1.0, 0.17, 6.5], "280 to 300": [3.2, 0.011, 0.2, 0.08, 2.7], "300 to 320": [0.8, 0.003, 0.0, 0.04, 1.0]}}, "run_times": ["r²SCAN+rVV10 relaxation, perturbation theory and Allen–Feldman sums in our DFT code, 4 runs (97 to 103 atoms): 2,710 to 4,490 s each on 16 vCPUs (AMD EPYC).", "r²SCAN+rVV10 relaxation, perturbation theory with a field and Allen–Feldman sums in our DFT code, 2 runs (97 to 103 atoms): 2,689 to 3,261 s each on 16 vCPUs (AMD EPYC)."]}